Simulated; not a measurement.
{"formula": "Y6Co2Ru", "space_group": "Immm", "property": "magnetic ordering temperature, exchange couplings and magnons", "method": {"name": "r²SCAN linear response, with a classical Monte Carlo", "program": "The DFT code and UppASD 6.0.2"}, "notes": ["The spins are turned slightly, with all the electrons free to relax, and the energy is mapped on E = −Σ J e·e over pairs of unit vectors, so a positive J favours parallel spins.", "The model leaves out anisotropy, which can hold a collinear order against a small gain.", "The Curie–Weiss temperature is much rougher than an ordering temperature, and can have the wrong sign where couplings compete.", "A coupling's neighbours are the number of such pairs that an atom of its first site has, on average.", "An element's sites are numbered as they come in the structure.", "The remaining notes are on the crystal's structure and ground state.", "r²SCAN puts the magnetic metals Cr, Fe and Co too low in energy beside many of their compounds, so one that has been made can seem unstable, most of all where that element is among its competing phases.", "r²SCAN can give a metal moments that are too large, or that the real one lacks, and can choose the wrong order."], "caution": "Some of these results are doubtful; see the notes after them.", "values": {"curie_temperature_K": null, "mean_field_temperature_K": null, "curie_weiss_temperature_K": 132, "model_keeps_the_order": false, "magnon_bandwidth_meV": null, "mean_spins_with_what_they_induce_μB": {"Co1": 0.67, "Co2": 0.63}, "chief_couplings": [{"pair": "Co2–Co2", "distance_Å": 2.12, "neighbours": 1, "spins": "parallel", "J_meV": 120.2}, {"pair": "Co1–Co1", "distance_Å": 3.1, "neighbours": 1, "spins": "parallel", "J_meV": -1.1}, {"pair": "Co1–Co1", "distance_Å": 6.34, "neighbours": 1, "spins": "parallel", "J_meV": -9.8}, {"pair": "Co1–Co1", "distance_Å": 8.21, "neighbours": 8, "spins": "parallel", "J_meV": 0.8}, {"pair": "Co1–Co2", "distance_Å": 4.02, "neighbours": 2, "spins": "opposed", "J_meV": -5.9}, {"pair": "Co1–Co2", "distance_Å": 5.8, "neighbours": 4, "spins": "opposed", "J_meV": -3.2}, {"pair": "Co1–Co2", "distance_Å": 6.03, "neighbours": 2, "spins": "opposed", "J_meV": 2.9}]}, "structure": {"cell": {"a": 9.473, "b": 9.44, "c": 9.54}, "sites": [["Y", "8l", 0, 0.3148, 0.2698], ["Y", "8m", 0.1838, 0, 0.1693], ["Y", "8n", 0.252, 0.3272, 0], ["Co", "4g", 0, 0.164, 0], ["Co", "4i", 0, 0, 0.3891], ["Ru", "2b", 0, 0.5, 0.5], ["Ru", "2d", 0.5, 0, 0.5]], "relaxed_in": "r²SCAN", "starting_structure": "a calculated one from the Alexandria database"}, "ground_state": {"method": "r²SCAN", "program": "dft", "energy_above_hull_meV_per_atom": 75, "magnetic_order": "ferrimagnetic"}, "notes_on_the_results": {"notes": ["In this calculation it is a metal. The spins of Co1 are given the atoms' own moments, by Hirshfeld's partitioning, since the DFT code's figure for the moment that turns with each is much smaller, or of the other sign. The magnons depend on that choice, and are rough.", "All of one atom's couplings add up to: Co1 +6.20, Co2 +150 meV. In such a sum each counts as positive where it favours this order. The model fades them out between 12 and 24 Å, and each sum is of the faded ones, though the chief couplings are given whole. In the model, parallel spins lie 20 meV per spin above this order, with the structure held.", "Cooled in UppASD, the model ends in a spiral or canted state, 1.9 meV per spin below this order. That gain is 4.6% of the cooled state's energy. In that state the Co1–Co2 pairs at 5.80 Å that are opposed in this order have a mean cosine of −0.53, and the Co1–Co1 pairs at 6.34 Å that are parallel in this order have a mean cosine of −0.42.", "In a classical Monte Carlo (UppASD) the cooled state orders at 77 K, against 513 K in mean field. Since that state isn't the collinear order that was calculated, neither of its temperatures is given as a value. Couplings from small turns may not hold so far from the calculated order, so they suggest only that turning some spins would lower it. Moments this small change their size as they turn, which the model leaves out, so the temperatures may be wrong by a factor of two or more. In a ferrimagnet the Curie–Weiss temperature describes only the susceptibility far above the transition, and says little about the transition itself.", "The response is on a k-mesh of 216 points, with a smearing of 0.1 eV.", "A metal's distant couplings converge slowly. In our test on 142 metals of up to 16 atoms, by the force theorem, a k-mesh 1.5 times as fine, with the couplings faded out by 36 Å, changed the mean-field temperature by a median 1%. It changed those stiffnesses and magnon speeds that we would give as values by a median 3%, and one in ten by over 14%, and it reversed the order's stability against small turns in 9 of the metals."]}, "run_times": {"this_property": ["r²SCAN single point (18 atoms, 32 k-points, spin-polarised, light settings): 43 s on 4 vCPUs (Intel Xeon).", "r²SCAN single point with exchange couplings (18 atoms, 6×6×6 k-mesh, spin-polarised): 7.1 min on 16 vCPUs (Intel Xeon).", "UppASD, classical Heisenberg Monte Carlo temperature scan with the model's ground state (4 spins and 1,070 couplings per cell, supercells of some thousands of spins): 7.1 min on 2 vCPUs (AMD EPYC).", "Together these used 2.2 vCPU-hours."]}}